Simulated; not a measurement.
{"formula": "Mn3Ir", "space_group": "P4/mmm", "property": "plasma frequency and Fermi velocity", "method": {"name": "r²SCAN", "program": "The DFT code and BoltzTraP2 26.3.1", "known_error": "In our tests on 28 metals, its plasma frequencies missed the measured ones by 13% in the median and were mostly too high, most of all in the magnets Fe and FeSn, at 1.7 and 2.6 times the measured."}, "notes": ["BoltzTraP2 interpolated the bands from 322 irreducible k-points. The sums over the Fermi surface are at 300 K, without spin–orbit coupling. The plasma frequency is Drude's, unscreened. All electrons are taken to have one mean free path λ, which isn't calculated. Correlations that make electrons heavier are left out.", "These are the figures of the magnetic order that is given, and can change much with that order.", "The remaining notes are on the crystal's structure and ground state.", "r²SCAN can give a metal moments that are too large, or that the real one lacks, and can choose the wrong order.", "r²SCAN's large moments on Mn made several metals' volumes over 5% too large in our tests."], "caution": "The crystal's structure or ground state is in some doubt; see the notes after the results.", "values": {"plasma_frequency_eV": 4.24, "rms_fermi_velocity_1e5_m_per_s": 5.07, "resistivity_times_mean_free_path_1e-16_ohm_m2": 14.3, "lowest_plasma_frequency_eV": 3.44, "highest_plasma_frequency_eV": 5.5, "resistivity_times_mean_free_path_along_best_axis_1e-16_ohm_m2": 8.89, "resistivity_times_mean_free_path_along_worst_axis_1e-16_ohm_m2": 20.5, "spin_polarisation_of_current_percent": -28}, "structure": {"cell": {"a": 3.859, "c": 3.732}, "sites": [["Mn", "1a", 0, 0, 0], ["Mn", "2e", 0, 0.5, 0.5], ["Ir", "1c", 0.5, 0.5, 0]], "relaxed_in": "r²SCAN", "starting_structure": "a calculated one from the Alexandria database"}, "ground_state": {"method": "r²SCAN", "program": "dft", "energy_above_hull_meV_per_atom": 0, "magnetic_order": "ferrimagnetic"}, "notes_on_the_results": {"notes": ["The plasma frequency is 3.44 eV in the ab plane and 5.50 along c, with a root mean square of 4.24.", "The resistivity times λ is 20.5 × 10⁻¹⁶ Ω m² in the ab plane and 8.89 along c, with a harmonic mean of 14.3.", "The mean plasma frequency is 2.55 eV for the majority spin and 3.39 eV for the minority spin, which add in squares. In these sums the two spins have 0.12 and 0.26 states per eV and atom, with root-mean-square velocities of 5.45 and 4.89 × 10⁵ m/s. With one relaxation time, the current's spin polarisation is 28%, in favour of the minority spin.", "The remaining notes are on the crystal's structure and ground state.", "The crystal's relaxation moved far from the starting structure.", "The crystal's relaxation began in space group Cmmm with 4 atoms in the primitive cell, and ended within 0.03 Å of the higher symmetry of space group P4/mmm.", "A non-collinear magnetic order, of which none was calculated, is likely to be lower."]}, "run_times": {"this_property": ["r²SCAN single point with band energies, 3 runs (4 atoms, 3,718 k-points, spin-polarised): from 7 s (bands at 135 k-points) to 11 s (bands at 320 k-points) on 16 vCPUs (AMD EPYC), summing to 27 s.", "BoltzTraP2, band interpolation and Boltzmann transport, 2 runs (4 atoms, 11 bands): 10 s (135 irreducible k-points) and 11 s (322 irreducible k-points) on 4 vCPUs (AMD EPYC).", "Together these used 8.6 vCPU-minutes."]}}